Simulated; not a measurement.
{"formula": "C2H4O2", "space_group": "Pna2_1", "property": "spin–orbit splittings at the band edges", "method": {"name": "r²SCAN with spin–orbit coupling", "program": "dft", "known_error": "In our tests on 11 semiconductors with no atom heavier than tellurium, r²SCAN's split-off energies were typically 5% under the measured ones (in Carrier and Wei, arXiv:cond-mat/0403409), while its gaps are usually too narrow, and its spin splittings have had only one test against measurement (Sakano et al., arXiv:1205.3005)."}, "notes": ["The bands, and so the gap, were made self-consistent with spin–orbit coupling, with no atom moved.", "The remaining notes are on the crystal's structure and ground state.", "In a crystal of molecules, the gap in r²SCAN+rVV10 was typically 35 to 45% narrower than by G₀W₀ in our tests."], "values": {"r²SCAN_gap_without_the_coupling_eV": 5.72, "r²SCAN_gap_with_the_coupling_eV": 5.72, "valence_top_at": "Γ", "conduction_bottom_at": "Γ", "valence_spin_splitting_meV": 0, "valence_spin_splitting_coefficient_α_eV_Å": "under 0.05", "conduction_spin_splitting_meV": 0, "conduction_spin_splitting_coefficient_α_eV_Å": "under 0.05"}, "structure": {"cell": {"a": 13.144, "b": 3.784, "c": 5.61}, "sites": [["C", "4a", 0.0899, 0.1118, 0], ["C", "4a", 0.164, 0.1929, 0.1932], ["H", "4a", 0.0279, -0.0458, 0.0742], ["H", "4a", 0.0562, 0.3556, 0.9333], ["H", "4a", 0.1271, -0.0332, 0.8574], ["H", "4a", 0.1809, 0.4456, 0.4869], ["O", "4a", 0.1263, 0.3891, 0.3654], ["O", "4a", 0.2475, 0.5874, 0.6992]], "relaxed_in": "r²SCAN+rVV10", "starting_structure": "a measured one from the Crystallography Open Database"}, "ground_state": {"method": "r²SCAN+rVV10", "program": "dft", "energy_above_hull_meV_per_atom": 109, "magnetic_order": "none"}, "notes_on_the_results": {"notes": ["Without the coupling, neither edge is a threefold level that lies clear of the other bands, so no split-off energy is given.", "Spins at the valence edge: the band's two branches lie within 1 meV of each other. Near Γ they have no splitting that is linear in k, or one with a coefficient under 0.05 eV Å. The fit gives about 0.005, which is too small to be resolved here.", "Spins at the conduction edge: the band's two branches lie within 1 meV of each other. Near Γ they have no splitting that is linear in k, or one with a coefficient under 0.05 eV Å.", "The remaining notes are on the crystal's structure and ground state.", "Its volume ends 6% smaller than in the measured structure from which it began. The calculation leaves out thermal and zero-point expansion."]}, "run_times": {"this_property": ["r²SCAN single point (32 atoms, 32 k-points): 13 s on 4 vCPUs (AMD EPYC).", "r²SCAN single point (32 atoms, 140 k-points): 9 s on 16 vCPUs (AMD EPYC).", "r²SCAN single point with band energies (32 atoms, 32 k-points, bands at 80 k-points): 14 s on 16 vCPUs (AMD EPYC).", "r²SCAN single point with band energies (32 atoms, 32 k-points, bands at 14 k-points): 17 s on 4 vCPUs (AMD EPYC).", "r²SCAN+SOC single point with band energies (32 atoms, 32 k-points, with a search for the band edges over many further k-points): 39 s on 16 vCPUs (AMD EPYC).", "Together these used 19 vCPU-minutes."]}}